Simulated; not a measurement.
{"material": "amorphous Nb₀.₉B₀.₁O₂.₄ on SiGe", "family": "amorphous insulators on silicon, germanium and other cubic channels", "design": {"channel": "SiGe", "host": "Nb", "guest": "B", "share": 0.1, "nitrogen": 0}, "what": "one cell of amorphous Nb₀.₉B₀.₁O₂.₄", "formula": "Nb27B3O72", "method": "Quenched from the melt with the learned potential PET-MAD, which also gave the vibrations, and relaxed with its cell in r²SCAN (our DFT code). The gap with vibrations is from one snapshot, so its difference from the gap at rest is noisy. A gap is at Γ. It passes over one filled level for every 20 anions, and up to as many empty ones that are spread over fewer than ten atoms. The number of empty levels that are passed over is 0 in r²SCAN, 0 in HSE06, and in dielectric-dependent PBE0 0 at rest and 1 in the snapshot. So those four gaps may not all end on the same level. With no empty level passed over in each, and the same filled ones, the gaps would be 3.50, 4.54, 5.64 and 4.91 eV. Our DFT code is version 0.2.0, and VASP is version 6.6.1, in our patched build r10. PET-MAD gives forces in two ways, as the gradient of its energy and by a quicker direct prediction, which needn't agree with it. This cell was quenched with the gradient, and the glasses in the method's own check against measurements with the direct forces. The optical permittivity is from r²SCAN in VASP.", "check_against_measurements": {"summary": "This method failed its check, against internal photoemission from one group on 12 channels and photoemission from seven groups on silicon. Between channels, a change in the insulator's conduction edge over the channel's valence edge was 0.68 eV off (root mean square), where 0.5 was allowed and predicting no change gives 0.70. A change of insulator was 0.69 eV off for electrons, against 0.64, and 0.87 for holes, against 0.92. Without silica, both were about twice as far off as predicting no change. Against internal photoemission, the conduction edges of insulators other than silica lay 0.5 eV too low on silicon, on average, and 0.5 eV too high on germanium. Barriers for holes were 0.7 eV too high on average, and Al₂O₃'s and HfO₂'s on silicon 0.9 to 2.3 eV too high. Nine of the alloy channels weren't compared, SiGe among them. The channel's gap, which the barrier for electrons subtracts, is unchecked, as are the density, the permittivity and the bonds.", "properties": {}}, "caveats": ["By our own rule, a cell is partly crystallised if its cations' strongest Bragg peak is over half a perfect crystal's. Glassy ones have 0.15 to 0.4 of it, and some lie between.", "The hybrid's gaps of these glasses can miss those of real films by about 2 eV either way. Silica's is 9.9 eV against a measured 8.9 (Afanas'ev and Stesmans, 2000)."], "quench_ps": 13.8, "partly_crystallised": false, "density_g_cm3": 3.446, "optical_permittivity_zz": 3.494, "gap_ev": {"r2scan": 3.499, "hse06": 4.538, "dielectric_dependent_pbe0": 5.636, "dielectric_dependent_pbe0_with_vibrations": 5.222}, "cations": {"B": {"anions_around": 3.333, "median_bond_angstrom": 1.386}, "Nb": {"anions_around": 5.296, "median_bond_angstrom": 1.931}}, "largest_force_left_ev_angstrom": 0.165, "structure_from_learned_potential": {"lattice_angstrom": [[12.129, 0.0, 0.0], [0.0, 12.129, 0.0], [0.0, 0.0, 12.129]], "sites_fractional": [["B", 0.3032, 0.5473, 0.5337], ["Nb", 0.1822, 0.926, 0.7914], ["O", 0.863, 0.2965, 0.8525], ["O", 0.0651, 0.1262, 0.2772], ["Nb", 0.9329, 0.3309, 0.702], ["O", 0.4765, 0.8284, 0.9821], ["O", 0.7163, 0.8039, 0.6234], ["Nb", 0.1704, 0.3338, 0.5061], ["O", 0.2182, 0.0403, 0.6942], ["O", 0.8467, 0.0217, 0.7931], ["B", 0.3146, 0.9164, 0.2479], ["O", 0.8351, 0.4101, 0.6138], ["O", 0.0569, 0.3155, 0.3983], ["O", 0.8615, 0.5021, 0.0022], ["Nb", 0.3365, 0.145, 0.6799], ["Nb", 0.9893, 0.5638, 0.9013], ["O", 0.2278, 0.4698, 0.4754], ["O", 0.8237, 0.1096, 0.3103], ["O", 0.0101, 0.699, 0.0072], ["O", 0.8775, 0.1138, 0.0018], ["Nb", 0.2634, 0.6892, 0.34], ["O", 0.9605, 0.5593, 0.3178], ["O", 0.9684, 0.1235, 0.4959], ["O", 0.75, 0.8953, 0.3914], ["O", 0.2651, 0.4468, 0.09], ["O", 0.5433, 0.2165, 0.9364], ["O", 0.5324, 0.4358, 0.7591], ["O", 0.3502, 0.5876, 0.2469], ["Nb", 0.5402, 0.4849, 0.6146], ["O", 0.3673, 0.5961, 0.8205], ["Nb", 0.2409, 0.6793, 0.7535], ["Nb", 0.9128, 0.975, 0.9377], ["O", 0.455, 0.6058, 0.03], ["Nb", 0.744, 0.5894, 0.9554], ["Nb", 0.7109, 0.0507, 0.3913], ["O", 0.0374, 0.9283, 0.8334], ["O", 0.2323, 0.9867, 0.2713], ["O", 0.6049, 0.6399, 0.8481], ["O", 0.0612, 0.3571, 0.6151], ["Nb", 0.749, 0.3073, 0.5144], ["Nb", 0.6332, 0.8451, 0.9942], ["O", 0.019, 0.9303, 0.049], ["O", 0.469, 0.7969, 0.6969], ["O", 0.444, 0.4034, 0.9707], ["Nb", 0.5787, 0.325, 0.0428], ["O", 0.2053, 0.2456, 0.1555], ["O", 0.9951, 0.302, 0.0755], ["O", 0.3295, 0.8248, 0.3128], ["O", 0.1405, 0.6941, 0.2257], ["O", 0.4273, 0.0956, 0.5845], ["Nb", 0.9604, 0.1932, 0.3681], ["O", 0.9742, 0.4599, 0.7899], ["Nb", 0.0015, 0.6914, 0.3434], ["Nb", 0.5076, 0.065, 0.1707], ["O", 0.6942, 0.7065, 0.0473], ["O", 0.3989, 0.4824, 0.5665], ["Nb", 0.6016, 0.757, 0.7262], ["O", 0.1862, 0.2824, 0.9184], ["O", 0.0801, 0.4835, 0.9896], ["Nb", 0.0634, 0.7917, 0.1101], ["O", 0.7679, 0.0213, 0.5475], ["O", 0.8033, 0.8874, 0.979], ["O", 0.6257, 0.4043, 0.5142], ["O", 0.9398, 0.9275, 0.6056], ["O", 0.8396, 0.3107, 0.396], ["O", 0.573, 0.1974, 0.1421], ["O", 0.2442, 0.2188, 0.4056], ["Nb", 0.8213, 0.8583, 0.5268], ["O", 0.3829, 0.1345, 0.2329], ["Nb", 0.15, 0.3442, 0.0404], ["O", 0.6649, 0.1846, 0.4648], ["O", 0.6417, 0.8636, 0.84], ["O", 0.1907, 0.8104, 0.6836], ["O", 0.8402, 0.6424, 0.8511], ["O", 0.5149, 0.406, 0.1669], ["O", 0.6395, 0.4663, 0.9624], ["O", 0.2238, 0.8292, 0.0769], ["O", 0.581, 0.0302, 0.3054], ["O", 0.9921, 0.176, 0.7117], ["O", 0.2477, 0.0004, 0.9196], ["Nb", 0.8911, 0.0722, 0.6554], ["Nb", 0.2277, 0.1491, 0.2724], ["B", 0.4627, 0.1365, 0.9195], ["O", 0.1357, 0.6974, 0.4301], ["O", 0.249, 0.592, 0.6302], ["O", 0.9036, 0.7453, 0.4607], ["O", 0.2695, 0.2722, 0.6175], ["O", 0.3885, 0.9336, 0.1614], ["O", 0.4413, 0.0602, 0.0013], ["O", 0.736, 0.3072, 0.0666], ["Nb", 0.4868, 0.5287, 0.8869], ["Nb", 0.3346, 0.8994, 0.9985], ["O", 0.2815, 0.8087, 0.8651], ["O", 0.1134, 0.6359, 0.8194], ["Nb", 0.8678, 0.2685, 0.9994], ["O", 0.3382, 0.6335, 0.4612], ["Nb", 0.3986, 0.5042, 0.1286], ["O", 0.5971, 0.6216, 0.6245], ["O", 0.958, 0.7929, 0.224], ["O", 0.4107, 0.1391, 0.8202], ["O", 0.6171, 0.9576, 0.0937], ["O", 0.8063, 0.2158, 0.637]]}, "structure_after_r2scan": {"lattice_angstrom": [[11.683, 0.599, 0.131], [0.599, 12.646, -0.229], [0.131, -0.229, 12.079]], "sites_fractional": [["B", 0.2797, 0.5234, 0.5186], ["Nb", 0.2396, 0.9097, 0.7975], ["O", 0.8675, 0.274, 0.8245], ["O", 0.0409, 0.157, 0.2954], ["Nb", 0.9699, 0.2962, 0.6825], ["O", 0.5001, 0.8158, 0.015], ["O", 0.6771, 0.8184, 0.637], ["Nb", 0.194, 0.301, 0.5353], ["O", 0.3002, 0.0211, 0.7079], ["O", 0.8761, 0.0148, 0.794], ["B", 0.2706, 0.9023, 0.2561], ["O", 0.8489, 0.3947, 0.6245], ["O", 0.0388, 0.2675, 0.5102], ["O", 0.871, 0.5083, 0.9954], ["Nb", 0.4093, 0.1114, 0.6655], ["Nb", 0.9964, 0.5411, 0.8821], ["O", 0.2127, 0.4336, 0.4893], ["O", 0.8002, 0.107, 0.3791], ["O", 0.9836, 0.6798, 0.9945], ["O", 0.9109, 0.1173, 0.0007], ["Nb", 0.2148, 0.6869, 0.3385], ["O", 0.9079, 0.5685, 0.3218], ["O", 0.9955, 0.0535, 0.5005], ["O", 0.6764, 0.9375, 0.4262], ["O", 0.2739, 0.4434, 0.1255], ["O", 0.5758, 0.2587, 0.9186], ["O", 0.5579, 0.4575, 0.7419], ["O", 0.3464, 0.6338, 0.2264], ["Nb", 0.5277, 0.5181, 0.6064], ["O", 0.3651, 0.5856, 0.7797], ["Nb", 0.22, 0.6706, 0.7372], ["Nb", 0.9333, 0.9793, 0.9354], ["O", 0.4076, 0.6351, 0.0009], ["Nb", 0.7495, 0.5988, 0.9494], ["Nb", 0.647, 0.0888, 0.4394], ["O", 0.0913, 0.952, 0.8398], ["O", 0.2117, 0.9992, 0.2765], ["O", 0.5896, 0.6566, 0.85], ["O", 0.1301, 0.3268, 0.6789], ["Nb", 0.7523, 0.3339, 0.5198], ["Nb", 0.6504, 0.8618, 0.0102], ["O", 0.0261, 0.8997, 0.0407], ["O", 0.4344, 0.8444, 0.7473], ["O", 0.4456, 0.4335, 0.9647], ["Nb", 0.593, 0.3571, 0.0396], ["O", 0.1833, 0.2508, 0.1568], ["O", 0.0214, 0.309, 0.0105], ["O", 0.2586, 0.8262, 0.3338], ["O", 0.1034, 0.6605, 0.2294], ["O", 0.51, 0.0643, 0.5537], ["Nb", 0.9388, 0.1655, 0.4159], ["O", 0.9799, 0.4298, 0.7891], ["Nb", 0.9505, 0.6931, 0.3384], ["Nb", 0.5176, 0.1064, 0.1503], ["O", 0.7201, 0.7254, 0.0435], ["O", 0.394, 0.4777, 0.5511], ["Nb", 0.5716, 0.7753, 0.7457], ["O", 0.2702, 0.2843, 0.9363], ["O", 0.1184, 0.4826, 0.9636], ["Nb", 0.0414, 0.7609, 0.0982], ["O", 0.751, 0.0368, 0.586], ["O", 0.8053, 0.9204, 0.9827], ["O", 0.6456, 0.4596, 0.5098], ["O", 0.9159, 0.9002, 0.6055], ["O", 0.841, 0.3099, 0.3962], ["O", 0.558, 0.2477, 0.1361], ["O", 0.2423, 0.2124, 0.3946], ["Nb", 0.7746, 0.8759, 0.5381], ["O", 0.3677, 0.1127, 0.1925], ["Nb", 0.1822, 0.3515, 0.0348], ["O", 0.6422, 0.232, 0.5108], ["O", 0.64, 0.8651, 0.8562], ["O", 0.207, 0.8071, 0.6789], ["O", 0.8328, 0.624, 0.8284], ["O", 0.528, 0.4614, 0.1562], ["O", 0.6421, 0.4903, 0.9541], ["O", 0.2055, 0.749, 0.0761], ["O", 0.5707, 0.1094, 0.3079], ["O", 0.0126, 0.1491, 0.7049], ["O", 0.3032, 0.938, 0.9431], ["Nb", 0.9032, 0.0525, 0.6429], ["Nb", 0.2075, 0.1499, 0.2628], ["B", 0.5186, 0.1698, 0.9011], ["O", 0.0833, 0.7042, 0.4336], ["O", 0.2248, 0.5864, 0.61], ["O", 0.8365, 0.7667, 0.4416], ["O", 0.3282, 0.2271, 0.6048], ["O", 0.3373, 0.8796, 0.1634], ["O", 0.5009, 0.107, 0.9866], ["O", 0.7549, 0.3255, 0.0537], ["Nb", 0.4855, 0.542, 0.8719], ["Nb", 0.3367, 0.8105, 0.0178], ["O", 0.2674, 0.7643, 0.8682], ["O", 0.0823, 0.6358, 0.7942], ["Nb", 0.8861, 0.2645, 0.9713], ["O", 0.2935, 0.5892, 0.4264], ["Nb", 0.3876, 0.5347, 0.1189], ["O", 0.538, 0.6601, 0.6298], ["O", 0.9237, 0.7832, 0.2117], ["O", 0.4873, 0.1454, 0.7937], ["O", 0.6101, 0.9721, 0.1208], ["O", 0.854, 0.2053, 0.5864]]}, "run_times": ["r²SCAN and HSE06 on the channel's crystal in our DFT code (8 atoms): 40 s on 16 vCPUs (AMD EPYC).", "melt and quench of the insulator on the channel with PET-MAD, 10 runs (220 atoms): 597 to 1,780 s each on 16 vCPUs (AMD EPYC, Intel Xeon).", "r²SCAN relaxation of the stack in our DFT code, 10 runs (220 atoms): 299 to 1,077 s each on 16 vCPUs (AMD EPYC, Intel Xeon).", "melt, quench and vibrations of the glass with PET-MAD, on its energy's gradient, 6 runs (102 atoms): 3,008 to 3,719 s each on 4 vCPUs (AMD EPYC).", "r²SCAN relaxation of the glass in our DFT code, 6 runs (102 atoms): 247 to 1,362 s each on 16 vCPUs (AMD EPYC, Intel Xeon).", "levels of the glass in our DFT code, once with HSE06 and twice with dielectric-dependent PBE0, 6 runs (102 atoms): 253 to 508 s each on 16 vCPUs (AMD EPYC)."]}